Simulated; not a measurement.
{"formula": "Rb4K3LiBr8", "space_group": "R-3m", "property": "effective masses", "method": {"name": "r²SCAN+rVV10 without spin–orbit coupling or phonons, as the bare bands' conductivity masses, averaged over each edge's carriers at 300 K", "program": "The DFT code and BoltzTraP2 26.3.1", "known_error": "We have no test on bands as narrow as its holes', whose masses depend strongly on the functional, and whose real carriers often hop as small polarons, while in our tests the electrons' masses of 12 semiconductors were 8% off HSE06's."}, "notes": ["A carrier's mass is the harmonic mean over directions.", "The distance to the next band is the least at one k-point, among the states within 0.1 eV of the edge.", "The calculated cell is nearly 4 copies of a smaller one. That folds the bands, so the next band can be the same one, brought from another wavevector.", "The remaining notes are on the crystal's structure and ground state.", "The gap of a halide in r²SCAN+rVV10 is typically 25 to 35% too narrow, by our tests."], "values": {"electron_mass_mₑ": 0.39, "electron_density_of_states_mass_mₑ": 0.39, "effective_density_of_conduction_states_at_300_K_per_cm3": 6.1e+18, "distance_to_the_next_conduction_band_eV": 1.12, "hole_mass_mₑ": 3.3, "hole_masses_by_direction_mₑ": {"in the ab plane": 3.3, "along c": 3.3}, "hole_density_of_states_mass_mₑ": 5.1, "effective_density_of_valence_states_at_300_K_per_cm3": 2.9e+20, "distance_to_the_next_valence_band_eV": 0.0}, "structure": {"cell": {"a": 9.278, "c": 22.951}, "sites": [["Rb", "3a", 0, 0, 0], ["Rb", "9e", 0.5, 0, 0], ["K", "9d", 0.5, 0, 0.5], ["Li", "3b", 0, 0, 0.5], ["Br", "6c", 0, 0, 0.2454], ["Br", "18h", 0.1569, 0.8431, 0.5743]], "relaxed_in": "r²SCAN+rVV10", "starting_structure": "a calculated one from the Alexandria database"}, "ground_state": {"method": "r²SCAN+rVV10", "program": "dft", "energy_above_hull_meV_per_atom": 40, "magnetic_order": "none"}, "notes_on_the_results": {"notes": ["The remaining notes are on the crystal's structure and ground state.", "The crystal's relaxation began in space group C2/m with 16 atoms in the primitive cell, and ended within 0.03 Å of the higher symmetry of space group R-3m."]}, "run_times": {"this_property": ["r²SCAN+rVV10 single point with band energies, 5 runs (16 atoms, 16 k-points): from 12 s (bands at 32 k-points) to 47 s (bands at 320 k-points) on 16 vCPUs (Intel Xeon), summing to 2.8 min.", "r²SCAN+rVV10 single point with band energies (16 atoms, 16 k-points, bands at 5 k-points): 15 s on 4 vCPUs (Intel Xeon).", "BoltzTraP2, band interpolation and Boltzmann transport (16 atoms, 18 bands, 477 irreducible k-points): 20 s on 4 vCPUs (Intel Xeon).", "Together these used 47 vCPU-minutes."]}}